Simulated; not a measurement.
{"formula": "PtBi4", "space_group": "C2/c", "property": "electric field gradients and quadrupole couplings", "method": {"name": "r²SCAN+rVV10", "program": "dft", "known_error": "These runs use's own PAW data, which differ from the ground state's."}, "notes": ["Spin–orbit coupling is left out, which can move the gradients at and beside Pt and Bi. In our tests it moved some heavy elements' by next to nothing, and Bi's in Bi₂Se₃ by over half.", "We haven't compared a gradient at Pt with measurement, so the known error doesn't cover it."], "caution": "Some of these results are doubtful; see the notes after them.", "structure": {"cell": {"a": 6.549, "b": 12.928, "c": 7.348, "beta": 100.52}, "sites": [["Pt", "4e", 0, 0.0737, 0.25], ["Bi", "8f", 0.237, 0.4518, 0.4072], ["Bi", "8f", 0.2356, 0.2655, 0.7932]], "relaxed_in": "r²SCAN+rVV10", "starting_structure": "a calculated one from the Alexandria database"}, "values": {"sites": {"Pt": {"Vzz_1e21_V_per_m2": -2.34, "asymmetry": 0.09}, "Bi1": {"Vzz_1e21_V_per_m2": 32.9, "asymmetry": 0.34, "Vzz_axis": "at 82° to its shortest bond (to Pt)", "isotope": "209Bi", "quadrupole_coupling_size_MHz": 336, "highest_NQR_line_MHz": 55.4}, "Bi2": {"Vzz_1e21_V_per_m2": -19.5, "asymmetry": 0.08, "Vzz_axis": "at 23° to its shortest bond (to Pt)", "isotope": "209Bi", "quadrupole_coupling_size_MHz": 199, "highest_NQR_line_MHz": 33.2}}}, "ground_state": {"method": "r²SCAN+rVV10", "program": "dft", "energy_above_hull_meV_per_atom": 81, "magnetic_order": "none"}, "notes_on_the_results": {"notes": ["The gradients are for atoms at rest. Vzz is the tensor's principal value of largest size. A coupling is the size of eQVzz/h, for the isotope's tabulated quadrupole moment Q (Stone, IAEA, INDC(NDS)-0833, 2021, and for Bi arXiv:2503.19488). A site's number counts its element's sites in the structure's order.", "By Löwdin's projections in the DFT code, Bi1's p orbital along the axis of Vzz holds 0.94 electrons, and the two across it 1.07 each on average; Bi2's p orbital along the axis of Vzz holds 1.11 electrons, and the two across it 1.01 each on average. These counts move charge from anions to cations, so they compare only between sites with like neighbours, and to about 0.03 electron. In our tests an imbalance of under 0.2 electron followed the gradient poorly.", "The gradient at Pt is what is left of large parts that cancel.", "At Pt, a coarser mesh of k-points may change the gradient by up to a quarter, or by 0.04 × 10²¹ V/m² where it is small."]}, "run_times": {"this_property": ["r²SCAN+rVV10 single point with electric field gradients (10 atoms, 1,323 k-points): 79 s on 16 vCPUs (Intel Xeon).", "r²SCAN+rVV10 single point with electric field gradients on a coarser k-mesh as a check (10 atoms, 640 k-points): 2.3 min on 4 vCPUs (Intel Xeon).", "r²SCAN+rVV10 single point (10 atoms, 320 k-points): 24 s on 16 vCPUs (AMD EPYC).", "Together these used 37 vCPU-minutes."]}}